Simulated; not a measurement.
{"formula": "CaNiZnSi2", "space_group": "I-4m2", "property": "relaxed structure and formation energy", "method": {"name": "r²SCAN", "program": "dft", "known_error": "On alloys and other crystals with few anions or none in our tests, it missed measured formation enthalpies by 0.05 eV per atom and volumes by 1.5% on average. Its competing phases and elements may have used any of our builds. Put on one zero, their energies agreed within 0.13 meV per atom in nine of ten, but about one magnetic run in fifty ended in another state."}, "notes": ["A learned potential took the relaxation's first steps, and DFT finished it. No distortion of lower symmetry was looked for, except any that an order of spins or orbitals brings, so the crystal may be unstable against one.", "The hull is built from a list of measured and predicted phases of these elements, in the same method. Most of those were relaxed by a learned potential and then loosely by DFT, which in a few left the potential's cell as it was.", "In our tests the cohesive energies of 22 transition metals missed by 0.4 eV per atom on average, and a compound carries its elements' errors in proportion.", "The states at the Fermi level are averaged over about 0.1 eV.", "The formation energy is relative to fcc Ca, ferromagnetic fcc Ni, hcp Zn and diamond Si.", "Our list of phases has no other structure of this formula, so none was compared."], "values": {"formation_energy_eV_per_atom": -0.49, "energy_above_hull_meV_per_atom": 31, "cohesive_energy_eV_per_atom": 4.0, "band_gap_eV": 0.0, "states_at_fermi_level_per_eV_per_atom": 0.34, "unenhanced_sommerfeld_coefficient_mJ_per_K2_per_mol_of_atoms": 0.81, "density_g_per_cm3": 4.54, "volume_Å3_per_atom": 16.13, "magnetic_order": "none", "dimensions_of_bonding": 3, "is_polar": false, "nearest_neighbours_Å": {"Si–Si": 2.38, "Ni–Si": 2.4, "Zn–Si": 2.4, "Ca–Si": 3.07}, "neighbours": {"Ca": "8 Si at 3.07 Å, 4 Ni at 3.21 Å and 4 Zn at 3.21 Å", "Ni": "4 Si at 2.40 Å, 4 Zn at 2.83 Å and 4 Ca at 3.21 Å", "Zn": "4 Si at 2.40 Å, 4 Ni at 2.83 Å and 4 Ca at 3.21 Å", "Si": "1 Si at 2.38 Å, 2 Ni at 2.40 Å, 2 Zn at 2.40 Å and 4 Ca at 3.07 Å"}, "lowest_mixture_of_other_formulas": [{"formula": "Ca2Ni3Si6", "space_group": "Cmmm", "share_of_atoms": 0.486, "formation_energy_eV_per_atom": -0.566, "structure_is_from": "our own calculations"}, {"formula": "CaZnSi", "space_group": "P6_3/mmc", "share_of_atoms": 0.203, "formation_energy_eV_per_atom": -0.53, "structure_is_from": "the Materials Project"}, {"formula": "CaNi2Si2", "space_group": "I4/mmm", "share_of_atoms": 0.169, "formation_energy_eV_per_atom": -0.653, "structure_is_from": "the Materials Project"}, {"formula": "Ca4Zn51", "space_group": "R-3", "share_of_atoms": 0.143, "formation_energy_eV_per_atom": -0.196, "structure_is_from": "the Materials Project"}], "energy_above_that_mixture_meV_per_atom": 31}, "structure": {"cell": {"a": 4.008, "c": 10.046}, "sites": [["Ca", "2a", 0, 0, 0], ["Ni", "2c", 0, 0.5, 0.25], ["Zn", "2d", 0, 0.5, 0.75], ["Si", "4e", 0, 0, 0.3814]], "relaxed_in": "r²SCAN", "before_relaxation": {"source": "a calculated one from the Open Quantum Materials Database", "space_group": "I-4m2", "cell": {"a": 4.028, "c": 10.086}, "sites": [["Ca", "2a", 0, 0, 0], ["Ni", "2c", 0, 0.5, 0.25], ["Zn", "2d", 0, 0.5, 0.75], ["Si", "4e", 0, 0, 0.3823]]}}, "notes_on_the_results": {"notes": ["No lower state came from starting with parallel or opposed spins."]}, "run_times": {"relaxation_and_ground_state": ["The learned potential PET-OMat, first guess at the structure, which DFT may not use (5 atoms): 9 s on 4 vCPUs (AMD EPYC).", "r²SCAN single point, 10 runs: from 6 s (5 atoms, 400 k-points, light settings) to 26 s (10 atoms, 200 k-points, spin-polarised, light settings) on 4 vCPUs, summing to 1.9 min.", "r²SCAN single point (10 atoms, 288 k-points, spin-polarised, light settings): 11 s on 16 vCPUs (AMD EPYC).", "r²SCAN relaxation (5 atoms, 512 k-points, 5 steps): 14 s on 4 vCPUs (AMD EPYC).", "r²SCAN single point with band energies (5 atoms, 576 k-points, bands at 284 k-points): 23 s on 4 vCPUs (Intel Xeon).", "Together these used 14 vCPU-minutes."]}}